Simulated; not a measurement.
{"material": "Bi(0001) on CaO(110) (rock salt structure)", "family": "metal films on oxides and halides", "design": {"metal": "Bi(0001)", "substrate": "CaO(110)"}, "interface": "Bi(0001) on CaO(110) (rock salt structure)", "metal_structure": "α-arsenic", "model": "A clean film on a clean face, at 0 K. It is strained to a common cell with at least six of its atoms to a layer, and never to a smaller one or a multiple of that, even where the two lattices match, so it usually meets the face at many different sites. The work of adhesion is the work to part them, or twice the metal's surface energy if that is less. The contact angle follows from it by the Young–Dupré equation.", "method": "r²SCAN+rVV10 with PAW at 450 eV, in the DFT code. The learned potential PET-MAD searched for the face's reconstruction and the film's placing, and DFT relaxed the lowest that it found, with the ceramic's lower half held and the film's outer layers rigid. There is no dipole correction. The metal's surface energy is for the film's own strain, by r²SCAN+rVV10, with its own PAW datasets and a smooth cutoff centred on 330 eV. The crystal was strained in the plane as the film is, and its planes' spacing was relaxed. A slab of eight such planes, with one cell in the plane and so no room to reconstruct, was relaxed along its normal, and counted from that crystal. Left free, its planes had moved sideways by under 0.5 Å. With no strain that method gives 0.31 J/m², against 0.31 at 450 eV in the DFT code. Each material's crystal, the ceramic's surface energy and an insulator's band edges were calculated once beforehand, and aren't among this design's timed runs. The crystals and edges are from the DFT code, and a surface energy whose method isn't given above is from the DFT code.", "check_against_measurements": {"summary": "The work of adhesion was compared with published wetting, mostly read at second hand (Harding 1970, Ogino 1973, Li 1992, Gladkikh 2015, and others). Nearly all is of liquid drops, whose works were divided by 0.78, the median ratio of the liquids' measured tensions to the calculated surface energies. On 46 pairs, changes were 0.73 J/m² off, against 0.84 for predicting none, but changes of substrate alone were no better than predicting none, and Fe, Co and Ni on silica came out about 1 J/m² too low. So the least change is supported only for a change of metal. A single contact angle, fitted to all pairs, does better, at 0.60. Pairs that reacted in the laboratory were left out, though some are allowed here, such as Ti on MgO. The angle was not scored, and the height and the barrier are unchecked. Three pairs that were found later, on Y₂O₃ and BaTiO₃, were missed by 0.4 to 0.6 J/m², and leave those figures nearly as they are. Only 16 of the listed crystals were compared, so the rest are unchecked, as are films of Sb, Bi and compounds.", "properties": {"work of adhesion": {"bar": "missed, with an error in a change of 0.73 J/m² where at most 0.45 was allowed, and 73% of signs right where 80% were needed", "least_change_taken_as_resolved": "0.8 J/m²"}}, "failed": {"a work of adhesion's change between two substrates": "an error in a change of 0.68 J/m², against a bar of 0.45 and 0.60 for predicting no change"}}, "warnings": ["There is no spin–orbit coupling, which weakens the bonds of metallic bismuth, and lowers the conduction edge of a compound of lead or bismuth."], "caution": "Some of these results are doubtful; see the notes after them.", "work_of_adhesion_J_per_m2": 0.65, "work_to_part_J_per_m2": 0.65, "work_to_part_before_sides_relax_J_per_m2": 1.06, "work_to_part_by_PET_MAD_J_per_m2": 0.46, "given_back_as_sides_relax_J_per_m2": {"film": 0.35, "ceramic": 0.06}, "contact_angle_degrees": 33, "metal_surface_energy_J_per_m2": 0.35, "ceramic_surface_energy_mean_of_both_faces_J_per_m2": 1.89, "first_layer_above_highest_ceramic_atom_angstrom": 2.32, "first_layer_to_nearest_ceramic_atom": {"Bi–Ca": {"least_angstrom": 3.18, "mean_angstrom": 3.26, "film_atoms": 6, "film_atoms_near_the_least": 6, "near_means_within_angstrom": 0.35}, "Bi–O": {"least_angstrom": 2.28, "mean_angstrom": 2.88, "film_atoms": 6, "film_atoms_near_the_least": 4, "near_means_within_angstrom": 0.35}}, "in_the_top_angstrom_of_a_cell_of_the_bare_face": "1 Ca and 1 O", "area_angstrom2": 113.1, "film_principal_strains": [0.0573, 0.0072], "angle_as_laid_between_film_shortest_in_plane_bond_and_face_shortest_repeat_degrees": 31.2, "k_mesh": [5, 1, 1], "electron_barrier_with_HSE06_edges_eV": 2.32, "ceramic_HSE06_gap_on_its_mesh_eV": 5.31, "barrier_range_over_the_middle_atoms_eV": 1.03, "barrier_definition": "The bulk's HSE06 conduction edge, lined up on the electrostatic potential at the slab's middle atoms, less the slab's r²SCAN+rVV10 Fermi level. The range is the span of those atoms' line-ups. That span is between single sites of a thin, relaxed slab, and isn't the mean's error. In 173 test designs the innermost atoms alone moved the mean by at most about 0.25 eV.", "bulk_HSE06_and_r2SCAN_edges_seconds_on_16_CPUs": 8, "crystals": ["Bi is indexed in R-3m, with a = 4.521 Å, c = 12.034 Å, as DFT relaxed it. It started from the Crystallography Open Database's entry 9009658, which PET-MAD relaxed first."], "structure_relaxed_by_PET_MAD": {"cell_angstrom": [[0.0, 4.78, 0.0], [-23.659, 0.0, 0.0], [0.0, 0.0, 29.768]], "elements": ["Ca", "Ca", "Ca", "Ca", "Ca", "Ca", "Ca", "O", "O", "O", "O", "O", "O", "O", "Ca", "Ca", "Ca", "Ca", "Ca", "Ca", "Ca", "O", "O", "O", "O", "O", "O", "O", "Ca", "Ca", "Ca", "Ca", "Ca", "Ca", "Ca", "O", "O", "O", "O", "O", "O", "O", "Ca", "Ca", "Ca", "Ca", "Ca", "Ca", "Ca", "O", "O", "O", "O", "O", "O", "O", "Ca", "Ca", "Ca", "Ca", "Ca", "Ca", "Ca", "O", "O", "O", "O", "O", "O", "O", "Bi", "Bi", "Bi", "Bi", "Bi", "Bi", "Bi", "Bi", "Bi", "Bi", "Bi", "Bi", "Bi", "Bi", "Bi", "Bi", "Bi", "Bi", "Bi", "Bi", "Bi", "Bi", "Bi", "Bi", "Bi", "Bi", "Bi", "Bi", "Bi", "Bi", "Bi", "Bi", "Bi", "Bi", "Bi", "Bi"], "positions_angstrom": [[-18.592, 2.391, 5.5], [-15.212, 2.391, 5.5], [-11.832, 2.391, 5.5], [-8.452, 2.391, 5.5], [-5.073, 2.391, 5.5], [-1.693, 2.391, 5.5], [-21.972, 2.391, 5.5], [-18.588, 4.779, 5.531], [-15.208, 4.779, 5.531], [-11.828, 4.779, 5.531], [-8.449, 4.779, 5.531], [-5.069, 4.779, 5.531], [-1.689, 4.779, 5.531], [-21.968, 4.779, 5.531], [-20.278, 4.778, 7.042], [-16.898, 4.778, 7.042], [-13.518, 4.778, 7.042], [-10.138, 4.778, 7.042], [-6.759, 4.778, 7.042], [-3.379, 4.778, 7.042], [-23.658, 4.778, 7.042], [-20.279, 2.39, 7.043], [-16.9, 2.39, 7.043], [-13.52, 2.39, 7.043], [-10.14, 2.39, 7.043], [-6.76, 2.39, 7.043], [-3.38, 2.39, 7.043], [-0.001, 2.39, 7.043], [-18.589, 2.39, 8.796], [-15.209, 2.39, 8.796], [-11.829, 2.39, 8.796], [-8.45, 2.39, 8.796], [-5.07, 2.39, 8.796], [-1.69, 2.39, 8.796], [-21.969, 2.39, 8.796], [-18.589, 0.0, 8.796], [-15.209, 0.0, 8.796], [-11.829, 0.0, 8.796], [-8.45, 0.0, 8.796], [-5.07, 0.0, 8.796], [-1.69, 0.0, 8.796], [-21.969, 0.0, 8.796], [-20.282, -0.0, 10.56], [-16.909, 0.006, 10.466], [-13.506, -0.002, 10.548], [-10.16, 0.01, 10.49], [-6.771, 0.017, 10.498], [-3.368, -0.012, 10.485], [-23.63, -0.016, 10.468], [-20.274, 2.391, 10.556], [-16.899, 2.398, 10.546], [-13.528, 2.386, 10.546], [-10.097, 2.399, 10.509], [-6.711, 2.405, 10.545], [-3.413, 2.379, 10.544], [-0.043, 2.376, 10.502], [-18.608, 2.413, 12.181], [-15.179, 2.402, 12.133], [-11.781, 2.379, 12.134], [-8.416, 2.465, 12.107], [-5.077, 2.382, 12.172], [-1.714, 2.349, 12.087], [-22.005, 2.359, 12.111], [-18.517, 4.793, 12.11], [-15.302, 4.777, 12.116], [-11.802, 4.77, 12.003], [-8.434, 4.788, 12.039], [-5.032, 4.792, 12.18], [-1.692, 4.739, 12.035], [-22.024, 4.782, 12.005], [-33.163, 5.181, 14.26], [-28.537, 4.744, 14.48], [-24.292, 4.666, 14.203], [-20.728, 2.918, 15.01], [-16.825, 4.921, 14.041], [-36.939, 2.894, 14.963], [-34.199, 2.832, 16.165], [-30.627, 6.749, 15.221], [-26.2, 1.944, 15.352], [-22.027, 5.33, 16.399], [-17.931, 2.571, 15.978], [-38.232, 5.269, 16.311], [-35.208, 5.289, 18.644], [-31.265, 2.899, 18.644], [-27.322, 5.289, 18.644], [-23.379, 2.899, 18.644], [-19.436, 5.289, 18.644], [-15.493, 2.899, 18.644], [-32.58, 5.289, 20.257], [-28.637, 2.899, 20.257], [-24.694, 5.289, 20.257], [-20.75, 2.899, 20.257], [-16.807, 5.289, 20.257], [-36.523, 2.899, 20.257], [-33.894, 2.899, 22.656], [-29.951, 5.289, 22.656], [-26.008, 2.899, 22.656], [-22.065, 5.289, 22.656], [-18.122, 2.899, 22.656], [-37.837, 5.289, 22.656], [-35.208, 5.289, 24.268], [-31.265, 2.899, 24.268], [-27.322, 5.289, 24.268], [-23.379, 2.899, 24.268], [-19.436, 5.289, 24.268], [-15.493, 2.899, 24.268]]}, "structure_relaxed_by_DFT": {"cell_angstrom": [[0.0, 4.78, 0.0], [-23.659, 0.0, 0.0], [0.0, 0.0, 29.768]], "elements": ["Ca", "Ca", "Ca", "Ca", "Ca", "Ca", "Ca", "O", "O", "O", "O", "O", "O", "O", "Ca", "Ca", "Ca", "Ca", "Ca", "Ca", "Ca", "O", "O", "O", "O", "O", "O", "O", "Ca", "Ca", "Ca", "Ca", "Ca", "Ca", "Ca", "O", "O", "O", "O", "O", "O", "O", "Ca", "Ca", "Ca", "Ca", "Ca", "Ca", "Ca", "O", "O", "O", "O", "O", "O", "O", "Ca", "Ca", "Ca", "Ca", "Ca", "Ca", "Ca", "O", "O", "O", "O", "O", "O", "O", "Bi", "Bi", "Bi", "Bi", "Bi", "Bi", "Bi", "Bi", "Bi", "Bi", "Bi", "Bi", "Bi", "Bi", "Bi", "Bi", "Bi", "Bi", "Bi", "Bi", "Bi", "Bi", "Bi", "Bi", "Bi", "Bi", "Bi", "Bi", "Bi", "Bi", "Bi", "Bi", "Bi", "Bi", "Bi", "Bi"], "positions_angstrom": [[-18.592, 2.391, 5.5], [-15.212, 2.391, 5.5], [-11.832, 2.391, 5.5], [-8.452, 2.391, 5.5], [-5.073, 2.391, 5.5], [-1.693, 2.391, 5.5], [-21.972, 2.391, 5.5], [-18.588, 4.779, 5.531], [-15.208, 4.779, 5.531], [-11.828, 4.779, 5.531], [-8.449, 4.779, 5.531], [-5.069, 4.779, 5.531], [-1.689, 4.779, 5.531], [-21.968, 4.779, 5.531], [-20.278, 4.778, 7.042], [-16.898, 4.778, 7.042], [-13.518, 4.778, 7.042], [-10.138, 4.778, 7.042], [-6.759, 4.778, 7.042], [-3.379, 4.778, 7.042], [-23.658, 4.778, 7.042], [-20.279, 2.39, 7.043], [-16.9, 2.39, 7.043], [-13.52, 2.39, 7.043], [-10.14, 2.39, 7.043], [-6.76, 2.39, 7.043], [-3.38, 2.39, 7.043], [-0.001, 2.39, 7.043], [-18.589, 2.39, 8.796], [-15.209, 2.39, 8.796], [-11.829, 2.39, 8.796], [-8.45, 2.39, 8.796], [-5.07, 2.39, 8.796], [-1.69, 2.39, 8.796], [-21.969, 2.39, 8.796], [-18.589, 0.0, 8.796], [-15.209, 0.0, 8.796], [-11.829, 0.0, 8.796], [-8.45, 0.0, 8.796], [-5.07, 0.0, 8.796], [-1.69, 0.0, 8.796], [-21.969, 0.0, 8.796], [-20.278, 0.002, 10.566], [-16.911, 0.007, 10.476], [-13.509, -0.005, 10.551], [-10.155, 0.004, 10.478], [-6.771, 0.007, 10.492], [-3.36, -0.018, 10.478], [-23.632, -0.014, 10.448], [-20.285, 2.392, 10.554], [-16.893, 2.398, 10.546], [-13.526, 2.383, 10.547], [-10.094, 2.393, 10.503], [-6.708, 2.391, 10.541], [-3.405, 2.372, 10.538], [-0.042, 2.378, 10.497], [-18.609, 2.414, 12.169], [-15.174, 2.407, 12.133], [-11.78, 2.367, 12.13], [-8.411, 2.453, 12.097], [-5.075, 2.359, 12.154], [-1.705, 2.343, 12.075], [-22.002, 2.364, 12.116], [-18.528, 4.793, 12.074], [-15.291, 4.772, 12.109], [-11.785, 4.764, 11.991], [-8.431, 4.765, 12.014], [-5.014, 4.761, 12.153], [-1.674, 4.75, 12.023], [-22.05, 4.794, 12.001], [-33.163, 5.182, 14.274], [-28.496, 4.698, 14.43], [-24.25, 4.582, 14.189], [-20.664, 3.002, 14.965], [-16.788, 4.977, 14.125], [-36.883, 2.922, 14.95], [-34.136, 2.826, 16.187], [-30.594, 6.68, 15.174], [-26.146, 1.851, 15.329], [-22.014, 5.406, 16.323], [-17.893, 2.643, 16.04], [-38.186, 5.292, 16.307], [-35.234, 5.291, 18.559], [-31.29, 2.901, 18.559], [-27.347, 5.291, 18.559], [-23.404, 2.901, 18.559], [-19.461, 5.291, 18.559], [-15.518, 2.901, 18.559], [-32.605, 5.291, 20.172], [-28.662, 2.901, 20.172], [-24.719, 5.291, 20.172], [-20.776, 2.901, 20.172], [-16.832, 5.291, 20.172], [-36.548, 2.901, 20.172], [-33.919, 2.901, 22.57], [-29.976, 5.291, 22.57], [-26.033, 2.901, 22.57], [-22.09, 5.291, 22.57], [-18.147, 2.901, 22.57], [-37.862, 5.291, 22.57], [-35.234, 5.291, 24.183], [-31.29, 2.901, 24.183], [-27.347, 5.291, 24.183], [-23.404, 2.901, 24.183], [-19.461, 5.291, 24.183], [-15.518, 2.901, 24.183]]}, "notes_on_the_results": {"warnings": ["The first layer's atoms have moved sideways against one another by 0.9 Å in rms, so that layer has turned or rearranged under the rest of the film, and the results are for that structure. In PET-MAD this placing takes 0.46 J/m² to part, against a median of 0.44 for all 16.", "Relaxed from where they part, the two sides would give 0.82 J/m². The work to part is less, since a side lies lower when it's relaxed as it was first made.", "To fit the cell, the film's area is enlarged by over 5%. The metal's surface energy is that strained film's. The comparison with measurements used unstrained ones, so it doesn't test this one.", "The work to part, the contact angle and any cap on the work of adhesion are the strained film's too. A thick film or a drop would shed the strain, and its values would need a less strained cell."]}, "run_times": ["search of a film's placings with PET-MAD (106 atoms): 80 s on 16 vCPUs (AMD EPYC).", "r²SCAN+rVV10 relaxation of a slab, 5 runs (36 to 106 atoms): 38 to 263 s each on 16 vCPUs (AMD EPYC, Intel Xeon).", "r²SCAN+rVV10 levels of a slab (106 atoms): 56 s on 16 vCPUs (AMD EPYC).", "r²SCAN+rVV10 relaxation of a metal's crystal and slab, 4 runs (2 to 8 atoms): 14 to 33 s each on 16 vCPUs (AMD EPYC, Intel Xeon)."]}